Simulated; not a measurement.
{"series": "O between two crystals of NbSi2(0001)", "what_changes": "its amount", "about": "These values are gathered from the members' own records, and the series may have further members that aren't given here. A pair of members is compared in the methods that have both. The methods disagree on it if two put it in opposite orders, each by more than any stated margin, and it's otherwise too close to tell if one is within that margin. Signs are counted likewise. A percentage is null where the mean size is within the margin. Agreement between methods doesn't show that they're right.", "quantities": [{"quantity": "the specific resistance at 300 K, in fΩ m²", "methods_and_checks": ["Landauer transmission at zero bias between perfect leads, by plane-wave DFT, with every method on one structure. The value is 1/G − (1/G₁ + 1/G₂)/2, where G₁ and G₂ are the ballistic conductances of the two leads alone. A join with foreign atoms is in the lowest form that was found with the conductors' faces free to rearrange, and not as a process would leave it. Leads of one conductor are aligned or twinned, so their clean join has no ordinary grain boundary and little or no resistance, whereas two conductors' has its own. Its values can differ twofold between nearly tied forms, or between repeats. This method missed its lab check. On sharp joins of 27 pairs of elemental metals, the main method differed from the resistances measured in cold, mostly sputtered multilayers by a factor of 1.8 on average, with 16 too high, and several off by over threefold. A magnet counted by a quarter of the sum of its two spins' resistances. Without the 4 pairs that mix most in those samples the mean factor was 1.6. Where two pairs' measurements differ by over 75%, it ordered them rightly 83% of the time. Through a layer of h-BN it was many orders of magnitude under the one measurement, whose transferred sheet may not have been in clean contact. We found no usable measurement for a conducting liner, a residue or a compound's join."], "members": [{"member": "about 3 O atoms per nm²", "note": "It has 3.3 per nm². From the bottom up, the repeat's layers of atoms around the O are 6 Si + 3 Nb / 6 Si + 3 Nb / 1 O / 6 Si + 3 Nb + 1 O (over 0.7 Å) / 6 Si + 3 Nb, with 2.2, 0.9, 1.4 and 2.2 Å between their mean heights. The plane there that the fewest bonds between the leads' atoms cross has 80% as many as in the lower crystal, counting a bond as fading from 2.69 to 3.0 Å. Other forms, in r²SCAN: 2.09 (0.00 J/m² higher) and 3.08 (0.00 J/m² higher).", "r²SCAN": 2.09, "PBEsol": 2.05, "LAK": 2.12}, {"member": "about 7.5 O atoms per nm²", "note": "It has 6.7 per nm². From the bottom up, the repeat's layers of atoms around the O are 6 Si + 3 Nb / 6 Si + 3 Nb / 4 Si + 2 Nb + 2 O / 1 O + 1 Si / 5 Si + 3 Nb + 1 O / 6 Si + 3 Nb, with 2.2, 2.1, 1.3, 1.0 and 2.2 Å between their mean heights. The plane there that the fewest bonds between the leads' atoms cross has 67% as many as in the lower crystal, counting a bond as fading from 2.69 to 3.0 Å. In r²SCAN and LAK: a crystal's potential in the slab strays from its bulk's by over 0.15 eV somewhere, so the slab may be too short. Other forms, in r²SCAN: 6.43 (0.00 J/m² higher) and 4.74 (0.02 J/m² higher).", "r²SCAN": 7.25, "PBEsol": 6.84, "LAK": 7.48}], "agreement": {"margin": 0.02, "all methods": {"on_each_member's_sign": {"agree": 2, "disagree": 0}, "on_each_pair's_order": {"agree": 1, "disagree": 0}}, "PBEsol against r²SCAN": {"on_each_member's_sign": {"agree": 2, "disagree": 0}, "on_each_pair's_order": {"agree": 1, "disagree": 0}, "mean_difference": -0.225, "mean_absolute_difference_as_percent_of_the_mean_size": 4.8, "mean_absolute_difference_in_changes_between_members_as_percent_of_their_mean_size": 7.2}, "LAK against r²SCAN": {"on_each_member's_sign": {"agree": 2, "disagree": 0}, "on_each_pair's_order": {"agree": 1, "disagree": 0}, "mean_difference": 0.13, "mean_absolute_difference_as_percent_of_the_mean_size": 2.8, "mean_absolute_difference_in_changes_between_members_as_percent_of_their_mean_size": 3.9}}}, {"quantity": "the least work of separation that was found, with the foreign atoms free to take either face, in J/m²", "methods_and_checks": ["Plane-wave DFT, at 0 K, with the other methods as single points. A join with foreign atoms is in the lowest form that was found with the conductors' faces free to rearrange, and not as a process would leave it. Leads of one conductor are aligned or twinned, so their clean join has no ordinary grain boundary and little or no resistance, whereas two conductors' has its own. Its values can differ twofold between nearly tied forms, or between repeats. The work of separation is the least that was found for a cut at the join, with the foreign atoms free to take any place on either face, so a fast crack may need more. The leads' atoms only relax after each such move, though that can rebuild a face. None comes from or goes to the bulk on parting, so the faces keep any vacancies of the join. Works of adhesion missed our lab check, on 12 similar pairs, nearly all with Cu. Clean cells at 0 K differed from the measurements, most of which were made hot, by 99% of their size on average (10 too high)."], "members": [{"member": "about 3 O atoms per nm²", "note": "It has 3.3 per nm². From the bottom up, the repeat's layers of atoms around the O are 6 Si + 3 Nb / 6 Si + 3 Nb / 1 O / 6 Si + 3 Nb + 1 O (over 0.7 Å) / 6 Si + 3 Nb, with 2.2, 0.9, 1.4 and 2.2 Å between their mean heights. The plane there that the fewest bonds between the leads' atoms cross has 80% as many as in the lower crystal, counting a bond as fading from 2.69 to 3.0 Å. On parting, 2 Si of the leads moved by over 1 Å (up to 1.5), and the work includes whatever that rebuilding gains.", "r²SCAN": 3.02, "PBEsol": 3.47, "RPBE": 2.45}, {"member": "about 7.5 O atoms per nm²", "note": "It has 6.7 per nm². From the bottom up, the repeat's layers of atoms around the O are 6 Si + 3 Nb / 6 Si + 3 Nb / 4 Si + 2 Nb + 2 O / 1 O + 1 Si / 5 Si + 3 Nb + 1 O / 6 Si + 3 Nb, with 2.2, 2.1, 1.3, 1.0 and 2.2 Å between their mean heights. The plane there that the fewest bonds between the leads' atoms cross has 67% as many as in the lower crystal, counting a bond as fading from 2.69 to 3.0 Å. On parting, 3 Si of the leads moved by over 1 Å (up to 1.4), and the work includes whatever that rebuilding gains.", "r²SCAN": 2.1, "PBEsol": 2.49, "RPBE": 1.6}], "agreement": {"margin": 0.05, "all methods": {"on_each_member's_sign": {"agree": 2, "disagree": 0}, "on_each_pair's_order": {"agree": 1, "disagree": 0}}, "PBEsol against r²SCAN": {"on_each_member's_sign": {"agree": 2, "disagree": 0}, "on_each_pair's_order": {"agree": 1, "disagree": 0}, "mean_difference": 0.42, "mean_absolute_difference_as_percent_of_the_mean_size": 16.4, "mean_absolute_difference_in_changes_between_members_as_percent_of_their_mean_size": 6.5}, "RPBE against r²SCAN": {"on_each_member's_sign": {"agree": 2, "disagree": 0}, "on_each_pair's_order": {"agree": 1, "disagree": 0}, "mean_difference": -0.535, "mean_absolute_difference_as_percent_of_the_mean_size": 20.9, "mean_absolute_difference_in_changes_between_members_as_percent_of_their_mean_size": 7.6}}}]}